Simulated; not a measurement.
{"material": "amorphous Al₀.₆Sc₀.₄O₁.₅ on InGaAs₂", "family": "amorphous insulators on silicon, germanium and other cubic channels", "design": {"channel": "InGaAs2", "host": "Al", "guest": "Sc", "share": 0.4, "nitrogen": 0}, "what": "one cell of amorphous Al₀.₆Sc₀.₄O₁.₅", "formula": "Al29Sc19O72", "method": "Quenched from the melt with the learned potential PET-MAD, which also gave the vibrations, and relaxed with its cell in r²SCAN (our DFT code). The gap with vibrations is from one snapshot, so its difference from the gap at rest is noisy. A gap is at Γ. It passes over one filled level for every 20 anions, and up to as many empty ones that are spread over fewer than ten atoms. Our DFT code is version 0.2.0, and VASP is version 6.6.1, in our patched build r10. PET-MAD gives forces in two ways, as the gradient of its energy and by a quicker direct prediction, which needn't agree with it. This cell was quenched with the gradient, and the glasses in the method's own check against measurements with the direct forces. The optical permittivity is from r²SCAN in VASP.", "check_against_measurements": {"summary": "This method failed its check, against internal photoemission from one group on 12 channels and photoemission from seven groups on silicon. Between channels, a change in the insulator's conduction edge over the channel's valence edge was 0.68 eV off (root mean square), where 0.5 was allowed and predicting no change gives 0.70. A change of insulator was 0.69 eV off for electrons, against 0.64, and 0.87 for holes, against 0.92. Without silica, both were about twice as far off as predicting no change. Against internal photoemission, the conduction edges of insulators other than silica lay 0.5 eV too low on silicon, on average, and 0.5 eV too high on germanium. Barriers for holes were 0.7 eV too high on average, and Al₂O₃'s and HfO₂'s on silicon 0.9 to 2.3 eV too high. Nine of the alloy channels weren't compared, SiGe among them. The channel's gap, which the barrier for electrons subtracts, is unchecked, as are the density, the permittivity and the bonds.", "properties": {}}, "caveats": ["By our own rule, a cell is partly crystallised if its cations' strongest Bragg peak is over half a perfect crystal's. Glassy ones have 0.15 to 0.4 of it, and some lie between.", "The hybrid's gaps of these glasses can miss those of real films by about 2 eV either way. Silica's is 9.9 eV against a measured 8.9 (Afanas'ev and Stesmans, 2000)."], "quench_ps": 14.7, "partly_crystallised": false, "density_g_cm3": 3.344, "optical_permittivity_zz": 3.328, "gap_ev": {"r2scan": 4.696, "hse06": 5.771, "dielectric_dependent_pbe0": 7.005, "dielectric_dependent_pbe0_with_vibrations": 6.682}, "cations": {"Al": {"anions_around": 4.345, "median_bond_angstrom": 1.796}, "Sc": {"anions_around": 6.0, "median_bond_angstrom": 2.111}}, "largest_force_left_ev_angstrom": 0.032, "structure_from_learned_potential": {"lattice_angstrom": [[11.165, 0.0, 0.0], [0.0, 11.165, 0.0], [0.0, 0.0, 11.165]], "sites_fractional": [["O", 0.1798, 0.5822, 0.6563], ["Al", 0.1659, 0.5114, 0.1445], ["Sc", 0.2297, 0.1931, 0.7542], ["Al", 0.0158, 0.8906, 0.8323], ["Sc", 0.6453, 0.693, 0.15], ["O", 0.345, 0.3944, 0.9167], ["O", 0.9109, 0.7845, 0.8945], ["O", 0.1898, 0.9823, 0.4923], ["O", 0.8603, 0.4778, 0.4037], ["Al", 0.1129, 0.7156, 0.3382], ["O", 0.178, 0.3613, 0.2307], ["Al", 0.2122, 0.4439, 0.5849], ["O", 0.3246, 0.5367, 0.1522], ["O", 0.1492, 0.3629, 0.7344], ["Sc", 0.7343, 0.1111, 0.4507], ["Al", 0.7163, 0.4307, 0.339], ["O", 0.1403, 0.6813, 0.0724], ["Al", 0.5723, 0.6835, 0.4328], ["O", 0.9411, 0.3868, 0.187], ["Sc", 0.5773, 0.8823, 0.6254], ["O", 0.2392, 0.1532, 0.9366], ["O", 0.4319, 0.1854, 0.1673], ["O", 0.5385, 0.3127, 0.6414], ["O", 0.548, 0.7278, 0.7251], ["O", 0.7451, 0.8799, 0.7131], ["O", 0.7441, 0.5594, 0.2249], ["Sc", 0.9982, 0.79, 0.0924], ["O", 0.265, 0.7571, 0.2957], ["Sc", 0.7198, 0.3107, 0.6263], ["O", 0.0889, 0.3788, 0.5086], ["O", 0.2436, 0.1977, 0.36], ["O", 0.4469, 0.6286, 0.5199], ["Al", 0.631, 0.5955, 0.7567], ["O", 0.9316, 0.7046, 0.605], ["O", 0.1048, 0.9117, 0.9799], ["O", 0.699, 0.294, 0.4359], ["O", 0.196, 0.011, 0.7405], ["O", 0.6603, 0.8249, 0.9833], ["Al", 0.8633, 0.5131, 0.139], ["Sc", 0.5024, 0.9081, 0.9991], ["O", 0.302, 0.6266, 0.8641], ["O", 0.6264, 0.5273, 0.4285], ["Sc", 0.4109, 0.2177, 0.9806], ["Al", 0.656, 0.4098, 0.063], ["Al", 0.3654, 0.0493, 0.2197], ["Sc", 0.1022, 0.1908, 0.2494], ["Al", 0.8432, 0.8407, 0.5833], ["Al", 0.7518, 0.8067, 0.8563], ["Sc", 0.0198, 0.423, 0.3491], ["O", 0.0248, 0.1448, 0.0769], ["O", 0.9844, 0.224, 0.3751], ["O", 0.4585, 0.3207, 0.3572], ["O", 0.4157, 0.2181, 0.7942], ["Al", 0.9888, 0.3877, 0.7502], ["O", 0.7187, 0.1937, 0.7821], ["O", 0.5456, 0.0793, 0.9607], ["Al", 0.664, 0.1804, 0.9303], ["Al", 0.3711, 0.6821, 0.204], ["O", 0.4062, 0.7335, 0.0558], ["O", 0.5224, 0.8461, 0.4453], ["O", 0.067, 0.1631, 0.6329], ["O", 0.699, 0.4962, 0.6573], ["Al", 0.0908, 0.7086, 0.6365], ["Al", 0.0984, 0.0102, 0.6147], ["O", 0.3836, 0.0063, 0.3722], ["Al", 0.5544, 0.2306, 0.2681], ["Al", 0.8485, 0.8801, 0.2946], ["O", 0.5844, 0.5491, 0.0554], ["O", 0.5147, 0.5139, 0.8175], ["O", 0.9811, 0.7867, 0.2801], ["O", 0.8989, 0.6423, 0.0614], ["Sc", 0.4748, 0.4392, 0.5028], ["O", 0.9177, 0.0112, 0.8909], ["Sc", 0.2407, 0.7691, 0.9507], ["O", 0.4704, 0.9361, 0.1759], ["Al", 0.3308, 0.9288, 0.7478], ["Al", 0.2935, 0.0976, 0.4637], ["O", 0.579, 0.3103, 0.9692], ["Sc", 0.8082, 0.5758, 0.5423], ["Sc", 0.3798, 0.6422, 0.6865], ["O", 0.1411, 0.7499, 0.4893], ["O", 0.2174, 0.0481, 0.168], ["Al", 0.1545, 0.0575, 0.0244], ["O", 0.714, 0.7329, 0.52], ["Al", 0.9807, 0.258, 0.5342], ["Al", 0.8927, 0.619, 0.9029], ["O", 0.5139, 0.6827, 0.275], ["Al", 0.8908, 0.0572, 0.0415], ["O", 0.8374, 0.9368, 0.4453], ["Al", 0.4889, 0.1499, 0.6571], ["O", 0.3576, 0.4473, 0.6618], ["O", 0.6961, 0.8414, 0.2625], ["O", 0.8899, 0.9459, 0.1505], ["O", 0.7506, 0.6457, 0.8415], ["Al", 0.5636, 0.9311, 0.3088], ["O", 0.6089, 0.0806, 0.567], ["O", 0.3339, 0.815, 0.6384], ["Sc", 0.949, 0.314, 0.0166], ["O", 0.1212, 0.7825, 0.7781], ["O", 0.6536, 0.3432, 0.2094], ["O", 0.7916, 0.175, 0.0248], ["O", 0.2967, 0.4483, 0.4463], ["Sc", 0.3122, 0.8361, 0.4587], ["O", 0.8471, 0.1687, 0.5786], ["O", 0.9576, 0.265, 0.8428], ["Al", 0.447, 0.3764, 0.7732], ["O", 0.3393, 0.1669, 0.5928], ["O", 0.4672, 0.9964, 0.7116], ["Al", 0.3026, 0.3429, 0.3317], ["O", 0.3511, 0.8997, 0.8991], ["O", 0.8052, 0.4354, 0.0089], ["O", 0.1028, 0.4389, 0.0146], ["Sc", 0.8824, 0.123, 0.7521], ["O", 0.9892, 0.5258, 0.8249], ["Sc", 0.4239, 0.5511, 0.9839], ["Sc", 0.1848, 0.4891, 0.8617], ["O", 0.0931, 0.5715, 0.2788], ["O", 0.6175, 0.0857, 0.3083], ["O", 0.9695, 0.9371, 0.6702], ["O", 0.898, 0.3784, 0.6265]]}, "structure_after_r2scan": {"lattice_angstrom": [[11.159, 0.087, 0.057], [0.087, 11.119, -0.003], [0.057, -0.003, 11.163]], "sites_fractional": [["O", 0.1773, 0.5805, 0.6592], ["Al", 0.1667, 0.5124, 0.1438], ["Sc", 0.2303, 0.1926, 0.7535], ["Al", 0.0133, 0.8887, 0.8338], ["Sc", 0.6458, 0.6942, 0.1492], ["O", 0.3451, 0.3946, 0.9146], ["O", 0.9101, 0.7821, 0.8969], ["O", 0.1938, 0.9808, 0.4938], ["O", 0.8594, 0.4788, 0.4043], ["Al", 0.1137, 0.7167, 0.3384], ["O", 0.1791, 0.3611, 0.2312], ["Al", 0.2113, 0.443, 0.5854], ["O", 0.3253, 0.5365, 0.151], ["O", 0.1507, 0.3626, 0.734], ["Sc", 0.7362, 0.1124, 0.4483], ["Al", 0.7156, 0.4307, 0.3399], ["O", 0.1393, 0.6789, 0.07], ["Al", 0.5703, 0.684, 0.4317], ["O", 0.9422, 0.3857, 0.1883], ["Sc", 0.5829, 0.8815, 0.6226], ["O", 0.2396, 0.1547, 0.9368], ["O", 0.4311, 0.1865, 0.1655], ["O", 0.5386, 0.312, 0.6396], ["O", 0.5455, 0.7285, 0.7253], ["O", 0.747, 0.8787, 0.7145], ["O", 0.741, 0.5577, 0.2265], ["Sc", 0.9969, 0.79, 0.0921], ["O", 0.2646, 0.7572, 0.295], ["Sc", 0.7202, 0.3111, 0.6268], ["O", 0.0889, 0.3783, 0.5092], ["O", 0.246, 0.1946, 0.3574], ["O", 0.4405, 0.6326, 0.516], ["Al", 0.6302, 0.5965, 0.7584], ["O", 0.9317, 0.7047, 0.6042], ["O", 0.1028, 0.9119, 0.9805], ["O", 0.701, 0.296, 0.4376], ["O", 0.1964, 0.0117, 0.7414], ["O", 0.6601, 0.8239, 0.985], ["Al", 0.8632, 0.5131, 0.1426], ["Sc", 0.5017, 0.9091, 0.9974], ["O", 0.3022, 0.6268, 0.8639], ["O", 0.6236, 0.5278, 0.4297], ["Sc", 0.4098, 0.219, 0.9791], ["Al", 0.6573, 0.4108, 0.0633], ["Al", 0.3652, 0.0509, 0.2192], ["Sc", 0.104, 0.1904, 0.2477], ["Al", 0.8457, 0.8427, 0.584], ["Al", 0.7529, 0.8067, 0.8579], ["Sc", 0.0205, 0.4238, 0.3502], ["O", 0.0245, 0.144, 0.0766], ["O", 0.9869, 0.2243, 0.3754], ["O", 0.4583, 0.3197, 0.3563], ["O", 0.4169, 0.2172, 0.7926], ["Al", 0.9897, 0.3869, 0.7505], ["O", 0.7206, 0.1953, 0.7829], ["O", 0.5462, 0.0802, 0.9576], ["Al", 0.6644, 0.1814, 0.9308], ["Al", 0.3715, 0.6816, 0.2027], ["O", 0.4043, 0.7342, 0.0547], ["O", 0.5217, 0.8457, 0.4459], ["O", 0.0667, 0.163, 0.6341], ["O", 0.6985, 0.4972, 0.6579], ["Al", 0.0903, 0.709, 0.6376], ["Al", 0.1005, 0.0094, 0.6159], ["O", 0.3889, 0.0058, 0.3703], ["Al", 0.5539, 0.2304, 0.264], ["Al", 0.8467, 0.8798, 0.2948], ["O", 0.5853, 0.5515, 0.0533], ["O", 0.5139, 0.5133, 0.8152], ["O", 0.9822, 0.7887, 0.2803], ["O", 0.8956, 0.6435, 0.0658], ["Sc", 0.4727, 0.4396, 0.5007], ["O", 0.9153, 0.0111, 0.891], ["Sc", 0.2409, 0.7705, 0.9511], ["O", 0.4722, 0.9375, 0.1739], ["Al", 0.3317, 0.9282, 0.748], ["Al", 0.2961, 0.0953, 0.4632], ["O", 0.5788, 0.3126, 0.9704], ["Sc", 0.8077, 0.5775, 0.5437], ["Sc", 0.38, 0.6417, 0.6873], ["O", 0.1415, 0.7476, 0.4897], ["O", 0.2187, 0.0465, 0.1659], ["Al", 0.1557, 0.0568, 0.0231], ["O", 0.7117, 0.7348, 0.5219], ["Al", 0.9809, 0.2574, 0.5341], ["Al", 0.8885, 0.615, 0.9079], ["O", 0.513, 0.6837, 0.2737], ["Al", 0.8899, 0.0586, 0.0424], ["O", 0.8372, 0.9363, 0.4459], ["Al", 0.4897, 0.1484, 0.6549], ["O", 0.3574, 0.4479, 0.661], ["O", 0.6951, 0.8408, 0.2648], ["O", 0.8869, 0.9467, 0.151], ["O", 0.7491, 0.6457, 0.8428], ["Al", 0.5603, 0.9336, 0.31], ["O", 0.6116, 0.0786, 0.5665], ["O", 0.3277, 0.8126, 0.6415], ["Sc", 0.9531, 0.3153, 0.0164], ["O", 0.1195, 0.7815, 0.779], ["O", 0.6537, 0.3432, 0.2094], ["O", 0.7899, 0.1774, 0.0264], ["O", 0.295, 0.4477, 0.4462], ["Sc", 0.3146, 0.8286, 0.4613], ["O", 0.8477, 0.1674, 0.5773], ["O", 0.9607, 0.2643, 0.8439], ["Al", 0.4469, 0.3759, 0.7714], ["O", 0.3404, 0.1675, 0.5907], ["O", 0.4662, 0.9941, 0.7076], ["Al", 0.3023, 0.3412, 0.3321], ["O", 0.3495, 0.9029, 0.9001], ["O", 0.8075, 0.4388, 0.0093], ["O", 0.1042, 0.4376, 0.0153], ["Sc", 0.885, 0.1244, 0.7512], ["O", 0.9877, 0.5241, 0.8271], ["Sc", 0.4243, 0.5502, 0.9829], ["Sc", 0.1839, 0.4918, 0.8605], ["O", 0.0926, 0.5726, 0.2785], ["O", 0.6186, 0.087, 0.3074], ["O", 0.9706, 0.9372, 0.6701], ["O", 0.8985, 0.3762, 0.6286]]}, "run_times": ["r²SCAN and HSE06 on the channel's crystal in our DFT code (8 atoms): 279 s on 16 vCPUs (AMD EPYC).", "melt and quench of the insulator on the channel with PET-MAD, 10 runs (260 atoms): 1,115 to 1,648 s each on 16 vCPUs (AMD EPYC).", "r²SCAN relaxation of the stack in our DFT code, 10 runs (260 atoms): 337 to 635 s each on 16 vCPUs (Intel Xeon).", "melt, quench and vibrations of the glass with PET-MAD, on its energy's gradient, 6 runs (120 atoms): 4,727 to 6,470 s each on 4 vCPUs (AMD EPYC).", "r²SCAN relaxation of the glass in our DFT code, 6 runs (120 atoms): 96 to 236 s each on 16 vCPUs (AMD EPYC, Intel Xeon).", "levels of the glass in our DFT code, once with HSE06 and twice with dielectric-dependent PBE0, 6 runs (120 atoms): 203 to 585 s each on 16 vCPUs (AMD EPYC, Intel Xeon)."]}